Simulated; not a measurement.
{"what": "The passage of one NO molecule from the gas through graphene with a six-atom hole (one ring) whose 6 rim atoms are replaced by N.", "series": ["Gases through graphene with a six-atom hole (one ring) whose 6 rim atoms are replaced by N (the gas changes)", "NO through openings in graphene (the opening changes)"], "method": "Plane-wave PAW DFT in VASP 6.6.1, with Gaussian smearing of 0.05 eV, and a correction of the energy for the cell's dipole. Structures, and every value that names no other method, are from r²SCAN+rVV10 on a shifted 2×2 k-mesh, at its own lattice constant. Structures, paths and vibrations are on quicker settings (450 eV, coarser grids and softer datasets), and the values under energies are single points at 500 eV. At each minimum and top the next lower total moment was tried too. So was the next higher, if the free guest and the empty sheet have that much, if moments were opposed, or if the gap for turning a spin was under 1.2 eV. Where a low-lying state had two or more unpaired electrons on separate atoms, one start with those opposed was tried as well. The values of HSE06+D3(BJ), rev-vdW-DF2, RPBE+D3(0) are single points at those structures, from r²SCAN+rVV10's lowest spin state and any of another total within 0.4 eV, and not their own minima or saddles. D3 is added by the library dftd3, with no three-body term. Each value under energies includes the change that r²SCAN+rVV10 gave on a shifted 4×4 k-mesh. The periodic cell is neutral, with one guest, and the sheet free-standing, with no substrate or field. Spin is collinear, with no spin–orbit coupling. Energies are static, with no zero-point or thermal terms, except where they say so.", "search": "The learned potential PET-MAD-S 1.6 proposed the structures. It relaxed the gas from 36 random places and turns within the sheet, each at a fixed height and within 3.0 Å of the defect's middle, and from ten above it. From 2 of the lowest of those in which the gas and the sheet stayed whole, it pulled the gas out to both sides, which gave 2 whole ways through. r²SCAN+rVV10 followed the lowest from end to end, by our own optimiser: each image was relaxed across the path, with a spring to its proposed place, and the saddles of any highest humps were then converged with no spring. A saddle's order was tested only in the gas's own vibrations. Minima were relaxed in r²SCAN+rVV10 with every atom free and the cell fixed. No way was tried on which the gas comes out in pieces or changes atoms with the sheet, and reactions weren't searched for, so a lower route or minimum may exist.", "lab_check": "This kind missed four of its five marks against measurements, in r²SCAN+rVV10, one of them only for want of two rates. The barriers out of bilayer silica's cage for Ar, Kr and Xe are 1% under, 11% over and 22% over those that we infer from release temperatures on Ru (Zhong et al., Adv. Funct. Mater. 29, 1806583), so their rise from Ar to Xe is 57% too steep. Ten wells on graphene are 19% deeper in all than values scaled from graphite's, and neon's twice as deep. Three wells' heights are within 4%. Of twelve measured limits on rates through perfect sheets, ten are met, and for two we have no rate. We found no measured barrier for a known vacancy, boundary or hole, so those are unchecked.", "known_errors": "The search can miss a lower path or minimum. Eight random cases were searched again, harder and from another seed: seven gave the same within 2 meV, and one a top 16% higher. In cells 1.8 times as large, three cases on graphene and h-BN had tops and wells within 7%. The other functionals are at the main one's lattice constant, so part of their spread is strain. In graphene and h-BN, RPBE gains about 0.8 eV for each Å by which the sheet's bonds lengthen in all, which can be most of a low barrier, and rev-vdW-DF2 a third of that. On the chalcogenides that turns the relaxations' noise into up to 0.01 eV, or all of helium's well. ", "definitions": "Energies count from the free, relaxed gas and the empty sheet, unless they say otherwise. The path runs from above the sheet to below it. A height is that of the gas's centre of mass over the sheet's middle plane, as that lies about the opening. A well is a minimum in which the gas is whole, and none of its atoms lies within 1.2 times their covalent radii's sum of one of the sheet's. A minimum that fails that test counts as bonded, but for a noble gas's. The energy that is simply called the well's is that of the lowest before the path's first hump, or where the faces are alike, of any deeper one after its last, whose mirror image would come first. One within the opening is any between the first and last humps, and can lie outside the sheet. The contacts are the shortest, and the tightest for the atoms' covalent radii, and needn't be whole shells. An element's widening is the mean move, away from the gas and within the sheet's plane, of its atom that is nearest to the gas and any up to 0.3 Å further. A tilt is the angle of the line from its N to its O from the upward normal.", "doubts": ["Some of these results are doubtful; see the notes after them."], "empty_sheet": {"cell": "C60N6", "lattice_constant_A": 2.456, "faces_are_alike": true, "widest_straight_channel_radius_to_the_nuclei_A": 2.84, "buckling_A": 0.0, "cell_moment_muB": 0, "about": "It was relaxed from the lowest form that an earlier search, in our DFT code, had found from starts near the plain cut. One whose atoms have hopped to other sites could be lower.", "largest_move_as_the_opening_relaxed_A": 0.07}, "free_gas": {"bonds_A": ["N–O 1.159"], "moment_muB": {"r²SCAN+rVV10": 1.0, "HSE06+D3(BJ)": 1.0, "rev-vdW-DF2": 1.0, "RPBE+D3(0)": 1.0}}, "outcome": "In r²SCAN+rVV10 the path's images show no hump of over 0.02 eV, so no saddle was climbed. At the sheet's middle they still lie 0.07 eV over the relaxed well, on the quicker settings, so a gas that has settled there may meet a barrier of about that size.", "well": {"height_A": 0.77, "from_the_axis_A": 0.01, "tilt_degrees": 1, "own_bonds_A": ["N–O 1.124"], "closest_contacts_A": ["N to N 2.84", "N to N 2.84", "N to N 2.84", "N to N 2.84", "N to N 2.85", "N to N 2.85"], "bader_charge_e": 0.34, "largest_move_of_a_sheet_atom_A": 0.04, "cell_moment_muB": {"r²SCAN+rVV10": 0.64, "HSE06+D3(BJ)": 0.97, "rev-vdW-DF2": 0.49, "RPBE+D3(0)": 0.51}}, "path": {"about": "In r²SCAN+rVV10 on the quicker settings and the coarser mesh, with the smearing's entropy. Here energies count from the first image, in which the gas is already near the sheet, at about -0.05 eV from the free gas. The images include the saddles that were climbed. The others are only roughly relaxed, on springs, and can lie a few per cent over those. Of two humps that mirror each other only one was climbed.", "images_height_A": [3.37, 3.0, 2.63, 2.26, 1.87, 1.54, 1.27, 1.0, 0.67, 0.31, -0.06, -0.42, -0.77, -1.17, -1.52, -1.87, -2.24, -2.61, -2.99, -3.37], "images_eV": [0.0, -0.03, -0.06, -0.12, -0.16, -0.18, -0.24, -0.34, -0.39, -0.36, -0.33, -0.27, -0.21, -0.19, -0.19, -0.19, -0.18, -0.15, -0.11, -0.07], "images_tilt_degrees": [13, 22, 24, 22, 20, 9, 2, 8, 16, 32, 43, 54, 67, 75, 82, 88, 92, 96, 98, 97], "images_cell_moment_muB": [1.0, 1.0, 1.0, 1.0, 0.9, 0.8, 0.7, 0.2, 0.5, 0.0, 0.0, 0.0, 0.0, 0.9, 0.9, 0.9, 1.0, 1.0, 1.0, 1.0]}, "structures": {"about": "Cartesian positions in Å, from r²SCAN+rVV10, of the guest and then of 24 of the sheet's atoms about its way.", "cell": [[14.737, 0.0, 0.0], [-7.368, 12.762, 0.0], [0.0, 0.0, 14.0]], "empty": ["C -1.17 3.50 0.00", "N 0.00 2.84 0.00", "C -1.22 4.94 0.00", "C 2.45 -2.76 0.00", "N 2.46 -1.42 0.00", "N 2.46 1.42 0.00", "C 3.62 0.74 0.00", "C 1.17 3.50 0.00", "C 2.45 2.76 0.00", "C 1.22 4.94 0.00", "C 3.62 -0.74 0.00", "C 3.67 3.53 0.00", "C -4.89 -1.41 0.00", "C -4.89 1.41 0.00", "C -3.62 0.74 0.00", "C -2.45 -2.76 0.00", "C -1.17 -3.50 0.00", "C -3.62 -0.74 0.00", "N -2.46 -1.42 0.00", "N -2.46 1.42 0.00", "C -3.67 3.53 0.00", "C -2.45 2.76 0.00", "N 0.00 -2.84 0.00", "C 1.17 -3.50 0.00"], "well": ["N 0.00 0.01 0.19", "O -0.02 0.01 1.32", "C -1.17 3.50 0.01", "N 0.00 2.84 0.04", "C -1.22 4.94 0.00", "C 2.45 -2.76 0.01", "N 2.46 -1.42 0.02", "N 2.46 1.42 0.04", "C 3.62 0.74 0.02", "C 1.17 3.51 0.02", "C 2.45 2.77 0.02", "C 1.22 4.94 0.00", "C 3.62 -0.74 0.01", "C 3.67 3.53 0.00", "C -4.89 -1.41 0.00", "C -4.89 1.41 0.00", "C -3.62 0.74 0.01", "C -2.45 -2.77 0.02", "C -1.17 -3.51 0.02", "C -3.62 -0.74 0.01", "N -2.46 -1.42 0.04", "N -2.46 1.42 0.01", "C -3.67 3.53 0.00", "C -2.45 2.76 0.01", "N 0.00 -2.84 0.04", "C 1.17 -3.50 0.02"]}, "notes_on_the_results": {"doubts": ["The finer k-mesh moved r²SCAN+rVV10's well by 0.08 eV (20%), so it probably depends on the cell's size too.", "1 of the proposed minima didn't relax in DFT, and could be lower."]}, "run_times": ["r²SCAN+rVV10 relaxations of the perfect sheet's unit in VASP, at eight lattice constants (2 atoms): 292 s on 8 vCPUs (AMD EPYC).", "r²SCAN+rVV10 relaxation in VASP, with any trials of other spin states, 4 runs (66 to 68 atoms): 354 to 22,164 s each on 16 vCPUs (AMD EPYC, Intel Xeon).", "r²SCAN+rVV10 relaxation in VASP, with any trials of other spin states (2 atoms): 1,289 s on 8 vCPUs (Intel Xeon).", "a search for resting places and paths, by the learned potential PET-MAD-S 1.6 (68 atoms): 419 s on 8 vCPUs (AMD EPYC).", "r²SCAN+rVV10 relaxation of one image across its path, in VASP, 35 runs (68 atoms): 774 to 20,269 s each on 16 vCPUs (AMD EPYC, Intel Xeon).", "r²SCAN+rVV10 search for a saddle in VASP, which didn't settle, 2 runs (68 atoms): 13,475 to 25,656 s each on 16 vCPUs (AMD EPYC).", "single points in VASP, with any trials of other spin states, by r²SCAN+rVV10, rev-vdW-DF2, RPBE+D3(0), 2 runs (66 to 68 atoms): 1,938 to 16,207 s each on 16 vCPUs (AMD EPYC, Intel Xeon).", "single points in VASP, with any trials of other spin states, by r²SCAN+rVV10, HSE06+D3(BJ), 2 runs (66 to 68 atoms): 1,543 to 7,197 s each on 32 vCPUs (AMD EPYC, Intel Xeon).", "the guest's vibrations by finite differences, in r²SCAN+rVV10, in VASP (2 atoms): 1,518 s on 8 vCPUs (AMD EPYC).", "single points in VASP, with any trials of other spin states, by r²SCAN+rVV10, rev-vdW-DF2, RPBE+D3(0) (2 atoms): 517 s on 8 vCPUs (AMD EPYC).", "single points in VASP, with any trials of other spin states, by r²SCAN+rVV10, HSE06+D3(BJ) (2 atoms): 380 s on 8 vCPUs (AMD EPYC).", "single points in VASP, with any trials of other spin states, by r²SCAN+rVV10 (2 atoms): 184 s on 8 vCPUs (Intel Xeon)."]}